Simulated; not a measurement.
{"formula": "Sr2CuAu3Ga4", "space_group": "P-4m2", "property": "relaxed structure and formation energy", "method": {"name": "r²SCAN", "program": "our DFT code", "known_error": "On alloys and other crystals with few anions or none in our tests, it missed measured formation enthalpies by 0.05 eV per atom and volumes by 1.5% on average. Its competing phases and elements may have used any of our builds. Put on one zero, their energies agreed within 0.13 meV per atom in nine of ten, but about one magnetic run in fifty ended in another state."}, "notes": ["A learned potential took the relaxation's first steps, and DFT finished it. No distortion of lower symmetry was looked for, except any that an order of spins or orbitals brings, so the crystal may be unstable against one.", "The values with spin–orbit coupling rest on a further run, with no atom moved. All the others leave it out. In our tests on six compounds, our DFT code and VASP differed by 0.01 eV per atom on average in the coupling's effect on the formation energy.", "The hull is built from a list of measured and predicted phases of these elements, in the same method. Most of those were relaxed by a learned potential and then loosely by DFT, which in a few left the potential's cell as it was.", "In our tests the cohesive energies of 22 transition metals missed by 0.4 eV per atom on average, and a compound carries its elements' errors in proportion.", "The states at the Fermi level are averaged over about 0.1 eV.", "A label such as Au1 counts that element's sites, in the structure's order.", "The formation energy is relative to fcc Sr (ferromagnetic in r²SCAN, unlike the real metal; the moments lower that metal by about 8 meV per Sr atom), fcc Cu, fcc Au and α-Ga.", "Our list of phases has no other structure of this formula, so none was compared."], "values": {"formation_energy_eV_per_atom": -0.563, "energy_above_hull_meV_per_atom": 17, "cohesive_energy_eV_per_atom": 3.47, "band_gap_eV": 0.0, "states_at_fermi_level_per_eV_per_atom": 0.43, "unenhanced_sommerfeld_coefficient_mJ_per_K2_per_mol_of_atoms": 1.01, "density_g_per_cm3": 8.85, "volume_Å3_per_atom": 20.8, "magnetic_order": "none", "formation_energy_with_spin_orbit_eV_per_atom": -0.58, "band_gap_with_spin_orbit_eV": 0.0, "states_at_fermi_level_with_spin_orbit_per_eV_per_atom": 0.43, "dimensions_of_bonding": 3, "is_polar": false, "nearest_neighbours_Å": {"Au–Ga": 2.55, "Cu–Ga": 2.55, "Sr–Au": 3.39}, "neighbours": {"Sr": "6 Au (4 at 3.39 and 2 at 3.42 Å), 2 Cu at 3.42 Å and 8 Ga (4 at 3.43 and 4 at 3.46 Å)", "Cu": "4 Ga at 2.55 Å, 4 Au at 3.15 Å and 4 Sr at 3.42 Å [distorted cuboctahedron]", "Au1": "4 Ga at 2.55 Å, 4 Cu at 3.15 Å and 4 Sr at 3.42 Å", "Au2": "5 Ga (1 at 2.61 and 4 at 2.63 Å) and 4 Sr at 3.39 Å", "Ga1 and Ga2": "4 Au at 2.63 Å, 4 Ga at 3.15 Å and 4 Sr at 3.46 Å [distorted cuboctahedron]", "Ga3": "2 Cu at 2.55 Å, 3 Au (2 at 2.55 and 1 at 2.61 Å) and 4 Sr at 3.43 Å"}, "lowest_mixture_of_other_formulas": [{"formula": "SrAu2Ga2", "space_group": "P4/nmm", "share_of_atoms": 0.556, "formation_energy_eV_per_atom": -0.64, "structure_is_from": "the Materials Project"}, {"formula": "SrCu9Ga4", "space_group": "I4/mcm", "share_of_atoms": 0.156, "formation_energy_eV_per_atom": -0.21, "structure_is_from": "Alexandria"}, {"formula": "SrAuGa", "space_group": "Imm2", "share_of_atoms": 0.15, "formation_energy_eV_per_atom": -0.726, "structure_is_from": "OQMD"}, {"formula": "SrAuGa3", "space_group": "Cmcm", "share_of_atoms": 0.139, "formation_energy_eV_per_atom": -0.593, "structure_is_by_analogy": true}], "energy_above_that_mixture_meV_per_atom": 17}, "structure": {"cell": {"a": 4.451, "c": 10.498}, "sites": [["Sr", "2g", 0, 0.5, 0.2472], ["Cu", "1a", 0, 0, 0], ["Au", "1b", 0.5, 0.5, 0], ["Au", "2g", 0, 0.5, 0.6334], ["Ga", "1c", 0.5, 0.5, 0.5], ["Ga", "1d", 0, 0, 0.5], ["Ga", "2g", 0, 0.5, 0.8817]], "relaxed_in": "r²SCAN", "before_relaxation": {"source": "a calculated one from the Alexandria database", "space_group": "P-4m2", "cell": {"a": 4.491, "c": 10.714}, "sites": [["Sr", "2g", 0, 0.5, 0.2462], ["Cu", "1a", 0, 0, 0], ["Au", "1b", 0.5, 0.5, 0], ["Au", "2g", 0, 0.5, 0.6366], ["Ga", "1c", 0.5, 0.5, 0.5], ["Ga", "1d", 0, 0, 0.5], ["Ga", "2g", 0, 0.5, 0.8809]]}}, "notes_on_the_results": {"notes": ["No lower state came from starting with parallel spins."]}, "run_times": {"relaxation_and_ground_state": ["The learned potential PET-MAD, first guess at the structure, which DFT may not use (10 atoms): 21 s on 4 vCPUs (AMD EPYC).", "Our DFT code, r²SCAN single point, 5 runs (10 atoms): from 17 s (192 k-points, light settings) to 30 s (432 k-points) on 4 vCPUs (AMD EPYC), summing to 1.9 min.", "Our DFT code, r²SCAN relaxation (10 atoms, 196 k-points, 5 steps): 14 s on 16 vCPUs (AMD EPYC).", "Our DFT code, r²SCAN single point with band energies (10 atoms, 256 k-points, bands at 121 k-points): 19 s on 16 vCPUs (AMD EPYC).", "Our DFT code, r²SCAN single point with density of states (10 atoms, 147 k-points, 1,176-point k-mesh for the density of states): 13 s on 16 vCPUs (AMD EPYC).", "Our DFT code, r²SCAN+SOC single point with density of states (10 atoms, 147 k-points, 1,176-point k-mesh for the density of states): 48 s on 16 vCPUs (AMD EPYC).", "Together these used 34 vCPU-minutes."]}}